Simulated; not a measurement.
{"formula": "Ca2RhNbO6", "space_group": "P2_1/c", "property": "surface energy and band edges", "of": {"face": "(0 0 1)", "terminations": ["2 O, with RhNb at 0.37 Å beneath it as cut", "Ca2O2, with 2 O at 1.57 Å beneath it as cut"]}, "method": {"name": "r²SCAN on a slab, with HSE06 for the band edges that are marked so", "program": "dft", "known_error": "In our tests on ten faces, ionisation energies were on average 0.4 eV off in HSE06 and 0.8 in r²SCAN, and up to 1.1 and 1.7 too low (MgO), and seven faces' affinities 0.3 and 0.4 eV off on average, and up to 0.9 and 1.2; the surface energy is untested."}, "notes": ["The band edges are the crystal's own, and leave out the face's states in the gap, which either side may hold.", "The cut breaks 19.8 Ca–O (2.36 to 2.76 Å), 3.3 Nb–O (1.98 Å) and 3.3 Rh–O (2.03 Å) bonds per nm², for the two new faces together.", "The slab's two sides differ, so its energy and stress are their means, and any pair of numbers is in the order of the terminations.", "The slab is bare and stoichiometric. A learned potential (PET-OMat) chose its cut and starting positions, from which r²SCAN relaxed it, with its middle held. A reconstruction may have been missed.", "The remaining notes are on the crystal's structure and ground state.", "In our tests on compounds of Rh, Ir, Pd, Pt or Au with oxygen or a halogen, the gap in r²SCAN was typically 30 to 50% narrower than HSE06's, which may itself be too wide."], "values": {"mean_surface_energy_J_per_m2": 1.44, "ionisation_energy_eV": [5.26, 3.37], "electron_affinity_eV": [3.89, 2.0], "ionisation_energy_hse06_eV": [6.04, 4.26], "electron_affinity_hse06_eV": [3.35, 1.58], "filled_surface_states_above_valence_top_eV": 0.67, "empty_surface_states_below_conduction_bottom_eV": 0.15, "mean_tensile_surface_stress_averaged_over_directions_N_per_m": 0.6, "outer_atoms_move_out_from_slab_middle_A": [{"O": -0.13}, {"Ca": -0.19, "O": 0.04}]}, "structure": {"cell": {"a": 5.419, "b": 5.578, "c": 9.404, "beta": 124.6}, "sites": [["Ca", "4e", 0.2341, 0.0534, 0.7476], ["Rh", "2a", 0, 0, 0], ["Nb", "2d", 0.5, 0, 0.5], ["O", "4e", 0.1598, 0.2, 0.455], ["O", "4e", 0.2523, 0.7093, 0.4504], ["O", "4e", 0.3456, 0.0276, 0.253]], "relaxed_in": "r²SCAN", "starting_structure": "a calculated one from the Alexandria database", "slab": {"atoms": 60, "thickness_A": 23.2, "surface_cell": {"a": 5.42, "b": 5.58, "gamma": 90.0}}}, "ground_state": {"method": "r²SCAN", "program": "dft", "energy_above_hull_meV_per_atom": 0, "magnetic_order": "none"}, "run_times": {"this_property": ["The learned potential PET-OMat, first guess at the structure, which DFT may not use (20 atoms): 10 s on 4 vCPUs (AMD EPYC).", "The learned potential PET-OMat, screening and relaxations of candidate slabs, 4 runs (at most 128 atoms): from 73 s (1 face) to 13 min (14 faces) on 16 vCPUs, summing to 18 min.", "r²SCAN single point, 13 runs: from 9 s (20 atoms, 180 k-points) to 68 s (60 atoms, 24 k-points, cell with vacuum) on 16 vCPUs (AMD EPYC), summing to 6.9 min.", "r²SCAN single point, 4 runs: from 16 s (20 atoms, 4×4×4 k-mesh) to 41 s (40 atoms, 9 k-points, cell with vacuum) on 4 vCPUs (AMD EPYC), summing to 2.2 min.", "r²SCAN relaxation in a fixed cell, 8 runs (cell with vacuum): from 25 s (40 atoms, 9 k-points, 6 steps) to 61 s (60 atoms, 20 k-points, 6 steps) on 16 vCPUs, summing to 5.5 min.", "r²SCAN single point with band energies, 4 runs (60 atoms, cell with vacuum): from 82 s (24 k-points, bands at 22 k-points) to 2.0 min (36 k-points, bands at 38 k-points) on 16 vCPUs (AMD EPYC), summing to 6.3 min.", "r²SCAN single point with band energies, 2 runs (20 atoms, bands at 1 k-point): 10 s (36 k-points) and 15 s (64 k-points) on 4 vCPUs (AMD EPYC).", "HSE06 single point with band energies (20 atoms, 64 k-points, bands at 6 k-points): 39 s on 16 vCPUs (AMD EPYC).", "HSE06 single point, 4 runs (40 atoms, 9 k-points, cell with vacuum): 45 to 86 s each on 16 vCPUs (AMD EPYC), summing to 4.6 min.", "Together these used 11 vCPU-hours.", "These runs were for 4 cuts of its faces together."]}}